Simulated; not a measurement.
{"formula": "Y5SbS4", "space_group": "Immm", "property": "plasma frequency and Fermi velocity", "method": {"name": "r²SCAN", "program": "The DFT code and BoltzTraP2 26.3.1", "known_error": "In our tests on 28 metals, its plasma frequencies missed the measured ones by 13% in the median and were mostly too high, most of all in the magnets Fe and FeSn, at 1.7 and 2.6 times the measured."}, "notes": ["BoltzTraP2 interpolated the bands from 410 irreducible k-points. The sums over the Fermi surface are at 300 K, without spin–orbit coupling. The plasma frequency is Drude's, unscreened. All electrons are taken to have one mean free path λ, which isn't calculated. Correlations that make electrons heavier are left out."], "values": {"plasma_frequency_eV": 4.85, "rms_fermi_velocity_1e5_m_per_s": 6.9, "resistivity_times_mean_free_path_1e-16_ohm_m2": 15.6, "lowest_plasma_frequency_eV": 3.92, "highest_plasma_frequency_eV": 5.66, "resistivity_times_mean_free_path_along_best_axis_1e-16_ohm_m2": 12.2, "resistivity_times_mean_free_path_along_worst_axis_1e-16_ohm_m2": 22.3}, "structure": {"cell": {"a": 4.007, "b": 5.713, "c": 20.005}, "sites": [["Y", "2a", 0, 0, 0], ["Y", "4i", 0, 0, 0.1994], ["Y", "4i", 0, 0, 0.3895], ["Sb", "2d", 0.5, 0, 0.5], ["S", "4j", 0.5, 0, 0.1016], ["S", "4j", 0.5, 0, 0.2952]], "relaxed_in": "r²SCAN", "starting_structure": "a calculated one from the Alexandria database"}, "ground_state": {"method": "r²SCAN", "program": "dft", "energy_above_hull_meV_per_atom": 55, "magnetic_order": "none"}, "notes_on_the_results": {"notes": ["The plasma frequency is 5.66 eV along b, 4.81 along a and 3.92 along c, with a root mean square of 4.85. On their own k-mesh, these sums have 0.43 states per eV and atom at the Fermi level.", "The resistivity times λ is 12.2 × 10⁻¹⁶ Ω m² along b, 15.2 along a and 22.3 along c, with a harmonic mean of 15.6."]}, "run_times": {"this_property": ["r²SCAN single point with band energies, 5 runs (10 atoms, 240 k-points): from 7 s (bands at 65 k-points) to 18 s (bands at 410 k-points) on 16 vCPUs (AMD EPYC), summing to 66 s.", "BoltzTraP2, band interpolation and Boltzmann transport, 3 runs (10 atoms): from 7 s (6 bands, 65 irreducible k-points) to 8 s (7 bands, 176 irreducible k-points) on 4 vCPUs (Intel Xeon), summing to 22 s.", "Together these used 19 vCPU-minutes."]}}